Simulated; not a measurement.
{"formula": "HfZrO4", "space_group": "P-4m2", "property": "point defect", "of": {"defect": "F on O's site", "site": ["O", "2g", 0, 0.5, 0.1951]}, "method": {"name": "r²SCAN supercell at one k-point, searched from several starting structures in PBEsol, corrected for its size, and set against HSE06's band edges", "program": "VASP 6.6.1, with our DFT code for the band edges and the permittivity, and pydefect 0.10.1 for the correction", "known_error": "Twenty donors' levels were 0.15 eV from measured ones on average, but the seven deeper than 0.1 eV were 0.4 off and the worst 1.4; formation energies were 0.5 eV off for Schottky and Frenkel pairs, nearly all in halides, and a like calculation of neutral oxygen vacancies was 0.8 eV off."}, "notes": ["Charges from +1 to −1 were calculated, in a supercell of 60 atoms whose images lie 9.6 Å apart. There, at one mean-value k-point, away from Γ, VASP relaxed nine defect structures with PBEsol, and then, with r²SCAN, the best at each charge that the defect held. A relaxation stops, often at its first step in the second functional, once it is predicted to gain under 4 meV more in the first or 8 meV in the second, and that gain is counted. One that runs out of steps may have up to 50 meV left. The size correction (after Kumagai and Oba) uses a static permittivity of 17 to 104 by axis. Of two sites it is on the one that is lowest at a charge of +1, by 0.03 eV in PBEsol. Its other charges were started only there, and on another site its levels may differ.", "The remaining notes are on the crystal's structure and ground state.", "The gap in r²SCAN is typically 20 to 30% too narrow, by our tests."], "caution": "Some of these results are doubtful; see the notes after them.", "values": {"host_band_gap_eV": 5.96, "stable_charges": [1], "further_charges_may_be_stable": true, "transition_levels": [], "formation_energy_with_fermi_level_at_valence_band_top_eV": {"+1": -4.59}, "formation_energy_with_fermi_level_in_mid_gap_eV": -1.61, "growth_for_these_energies": {"favours_the_defect": "most", "chemical_potentials_from_elements_at_0_K_eV": {"F": -4.96, "O": -5.42}, "in_equilibrium_with": ["the phases into which the crystal would decompose, in its place", "solid HfO₂ from the Materials Project", "solid ZrF₄ from the Materials Project", "solid ZrO (structure by analogy)"]}}, "structure": {"cell": {"a": 3.589, "c": 5.215}, "sites": [["Hf", "1a", 0, 0, 0], ["Zr", "1c", 0.5, 0.5, 0.5], ["O", "2g", 0, 0.5, 0.1951], ["O", "2g", 0, 0.5, 0.6979]], "relaxed_in": "r²SCAN", "starting_structure": "an ordered model of a disordered alloy, made by putting other elements into a structure from the Materials Project or the Crystallography Open Database and relaxing it with the learned potential PET-OMat"}, "ground_state": {"method": "r²SCAN", "program": "our DFT code", "energy_above_hull_meV_per_atom": 38, "magnetic_order": "none"}, "notes_on_the_results": {"notes": ["Aligned by the mean electrostatic potential, HSE06's valence-band top lies 0.69 eV below r²SCAN's, and its conduction-band bottom 0.43 eV above r²SCAN's, whose gap is 4.84 eV with the supercell's settings. These values leave out spin–orbit coupling, which hardly changes the ground state's gap. Unless it is said below, a deep level stays put while those edges move, so its depth changes by that edge's shift.", "At a charge of +1, it has 2 Hf at 2.16 Å, 5 O at 2.47 to 2.54 Å and 2 Zr at 2.59 Å, where O had 2 Hf at 2.06 Å, 2 Zr at 2.40 Å and 5 O at 2.60 Å. At a charge of −1, it has 2 Hf at 2.16 Å, 5 O at 2.47 to 2.55 Å and 2 Zr at 2.58 Å, where O had 2 Hf at 2.06 Å, 2 Zr at 2.40 Å and 5 O at 2.60 Å.", "These energies put the crystal 38 meV per atom above its competing phases of other formulas, so it is taken as level with them, which narrows the chemical potentials' range or fixes them.", "The following capture's numbers are only for information, and aren't settled, since the energy of one of its two charges isn't. At a charge of 0 the defect can capture a hole from the valence-band top, which frees 5.33 eV. The atoms then move, by 2.7 amu^½ Å in mass-weighted distance, and give 0.89 eV to phonons, so the emission peaks at 4.44 eV. Of that relaxation, 0.33 eV is the correction for the cell's size, mostly for the ions' polarisation beyond it. The motion and its forces are only those within the cell. By the forces that set off that motion, the phonons' mean energy is 65 meV, and so the Huang–Rhys factor is 14. That makes the band 0.57 eV wide at half its height in the cold, and 0.62 eV at 300 K. The two states' parabolas cross 5.5 eV up, which is the classical barrier to capture without light. Any error in HSE06's gap passes into these energies. This capture is at the level (+1/0), 5.33 eV above the valence-band top and 0.63 eV below the conduction-band bottom. That isn't among the levels above, since the state at a charge of 0 misses being stable by 0.08 eV where it comes nearest. In that state the electron traps itself. 68% of its orbital is on one Zr, with 6% on another Zr nearby. The first Zr's 8 bonds to O, of 2.07 to 2.43 Å, change by between −0.03 and +0.11 Å.", "At a charge of −1 the extra electrons spread widely from each of the search's usual starting structures that settled in PBEsol, whose conduction band lies too low. So three distorted starting structures were relaxed again at a k-point where that band lies 0.28 eV higher. The lowest structure that kept those electrons localised was relaxed in r²SCAN at the usual k-point, and kept them there too.", "At a charge of −1, but for the move of the conduction-band bottom to HSE06's, electrons are bound hardly more deeply than in the perfect crystal, if at all, and may lie on the host. So that charge isn't counted. Whether a charge more negative than +1 is stable isn't known, since that turns on an energy that this method can't give.", "These numbers aren't settled, and are only for information. With the Fermi level at the valence-band top, the formation energy came out at 0.74 eV at a charge of 0 and 5.90 eV at −1. Counted from the valence-band top, the runs put the level (+1/−1) at 5.24 eV.", "F₂ and O₂ are taken as no richer than at 1000 K and 1 bar, and all else is at 0 K. With the Fermi level less than 4.59 eV above the valence-band top its energy is below zero, so it would form until it had pushed the Fermi level back.", "Only the nearest neighbours are listed, so longer bonds may be left out. HSE06 often makes so wide a gap too narrow, by a few tenths of an eV or, in the widest, by over 2 eV, so levels may lie further from one edge or both than is given, and one just inside the true gap may be missed. The edges' error also passes into the formation energies of charged states, and of those with a shallow or localised carrier."]}, "run_times": {"this_property": ["Our DFT code, r²SCAN single point (6 atoms, 150 k-points): 4 s on 4 vCPUs (AMD EPYC).", "Our DFT code, HSE06 single point with band energies (6 atoms, 72 k-points, bands at 2 k-points): 11 s on 16 vCPUs (AMD EPYC).", "Our DFT code, r²SCAN single point with band energies (6 atoms, 256 k-points, bands at 4 k-points): 5 s on 4 vCPUs (AMD EPYC).", "Our DFT code, r²SCAN DFPT Γ-point phonons, permittivity and Born charges with their ground state (6 atoms, 150 k-points, further k-points of its own for the field's response): 18 s on 4 vCPUs (AMD EPYC).", "pydefect, finite-size charge corrections, 13 runs: 2 to 3 s each on 4 vCPUs, summing to 29 s.", "Its runs, timed or not, include those on the perfect crystal, and any on an element, but not those behind its hull of competing phases."]}}